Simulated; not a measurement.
{"reaction": "[BCl2(OEt)]2 → 2 BCl2(OEt)", "what": "Splitting the dimer of dichloro(ethoxy)borane, in the gas", "ligands": {"OEt": "ethoxo"}, "about": "Each species is calculated as one uncharged molecule in vacuum, in its lowest form found, whatever its form in a real solid, liquid or vapour. Molecules are chosen to fill series, and some have never been made.", "series": ["Splitting the dimer of MCl2(OEt), in the gas", "Splitting the dimer of B(OEt)Z2, in the gas", "Splitting the dimer of BCl2Z, in the gas"], "method": {"program": "The DFT code, in Gaussian basis sets, with all electrons and scalar relativity (X2C).", "structures": "Shapes, conformers and spins were searched with the learned potential OrbMol-v2. The lowest few of each spin were then relaxed in PBE0-D3(BJ), which also gave the harmonic vibrations. That used x2c-TZVPPall on C and H, and the energies' basis on other atoms.", "energies": "Single points on those structures, each with a search for lower electronic states, in x2c-TZVPPall (quadruple zeta from K on) with added diffuse functions, and with no counterpoise correction. Open shells are unrestricted, and so is a singlet where that lowers it. Each species has the spin that is lowest in ωB97M-V, which is the main method. ωB97M(2) is a double hybrid.", "CCSD(T)": "On restricted Hartree–Fock orbitals, in x2c-TZVPPall, plus MP2's change on going to x2c-QZVPPall with added diffuse functions. Hf to Hg instead have cc-pwCVTZ-PP and cc-pwCVQZ-PP, with core potentials. The valence is correlated, with any shells just under it, and the rest is frozen. It isn't extrapolated to a complete basis.", "thermal_terms": "An ideal gas at 1 bar, of rigid rotors with PBE0-D3(BJ)'s unscaled harmonic vibrations. The entropy of modes under about 100 cm⁻¹ is damped by Grimme's formula. Only one conformer counts, so entropies and free energies of floppy molecules are rough. All the methods share these terms, and the spin–orbit shift.", "charges_and_bond_orders": "Intrinsic charges and spin populations come from the DFT code's own form of intrinsic atomic orbitals, and bond orders are Wiberg–Mayer indices in similar orbitals.", "spin_orbit_coupling": "Only degenerate radicals' first-order lowering is counted, from their PBE0 orbitals, or for a free atom from the DFT code's built-in PBE atom."}, "check_against_measurements": "This reaction counts as unchecked, as the check had too few cases like it. On 20 measured enthalpies of splitting dimers (halides of Li, Na, K, Al, Ga, In, Sn and Fe, and Al2Me6), ωB97M-V is off by a mean of 5 kJ/mol (3.1%), and passes the marks that were set beforehand.", "check_of_the_search": "Of 139 random reactions that were searched again, with 2.5 times the effort and other random starts, 0 of 263 species and 2 of 32 saddles came out over 4 kJ/mol lower. The largest fall in a barrier was 41 kJ/mol (13%). The reaction enthalpies moved by a mean of 0.1 kJ/mol (0.04%). That leaves out 1 whose repeat hadn't ended.", "products_less_reactants": {"enthalpy_at_298_K_kJ_per_mol": {"ωB97M-V": 46.8, "PBE0-D3(BJ)": 42.0, "r²SCAN-D4": 34.7, "ωB97M(2)": 44.8, "CCSD(T)": 46.1}, "agreement": "The 5 values agree on its sign. They span 12 kJ/mol, or 26% of ωB97M-V's.", "its_parts_kJ_per_mol": {"ωB97M-V electronic energy": 51.6, "spin–orbit shift": 0.0, "PBE0-D3(BJ) zero-point energy": -5.9, "heating to 298 K": 1.1}, "PBE0-D3(BJ)_entropy_at_298_K_J_per_mol_K": 219, "ωB97M-V_Gibbs_energy_at_1_bar_kJ_per_mol": {"298 K": -19, "500 K": -64, "700 K": -107}, "D3(BJ)_dispersion's_part_of_PBE0's_value_kJ_per_mol": 28.2}, "ceilings_on_the_rate": {"method": "A rough ceiling, as no path was searched: the equilibrium constant, times the rate at which the two products would rejoin if every collision of hard spheres 5 Å across did so, and at most kT/h. A barrier to rejoining, a change of spin or the need to line up makes the real rate lower, perhaps by powers of ten. It's the forward rate alone, in the high-pressure limit, so a small molecule at a reactor's pressure can be far slower, and a surface far faster. The rates aren't checked against measurements, and an error of 10 kJ/mol changes one 8-fold at 300 °C. The methods share their entropies, whose error can be tenfold too, and isn't in the spread.", "200 °C": "In every method it's at the cap that kT/h sets, 10^13.0 per s, so the energies don't limit it.", "300 °C": "In every method it's at the cap that kT/h sets, 10^13.1 per s, so the energies don't limit it.", "400 °C": "In every method it's at the cap that kT/h sets, 10^13.1 per s, so the energies don't limit it."}, "species": [{"species": "[BCl2(OEt)]2", "name": "dichloro(ethoxy)borane dimer", "formula": "C4H10B2Cl4O2", "spin": "singlet", "starts_relaxed": {"by the learned potential": 64, "by DFT, until clearly higher": 3}, "in_PBE0-D3(BJ)": {"bonds_to_the_centre": [{"ligand": "Cl", "count": 4, "distances_Å": {"B–Cl": 1.803}, "bond_order": 1.03, "relaxed_force_constant_N_per_m": 270, "ligand's_intrinsic_charge_e": -0.17}, {"ligand": "OEt", "count": 2, "binds": "bridging", "distances_Å": {"B–O": [1.516, 1.517]}, "sum_of_those_bonds'_orders": 1.38, "ligand's_intrinsic_charge_e": 0.01}], "angles_degrees": {"Cl–B–Cl": [114], "Cl–B–O": [112, 113], "O–B–O": [87]}, "distance_between_the_centres_Å": 2.195, "bond_order_between_the_centres": 0.03, "centre's_charge_e": {"intrinsic": 0.34, "Bader": 2.2}, "dipole_moment_D": 0.01, "highest_filled_level_eV": -8.47, "orbital_gap_eV": 8.21, "zero_point_energy_kJ_per_mol": 417.2, "entropy_at_298_K_J_per_mol_K": 504, "strongest_harmonic_infrared_bands_[cm⁻¹,km/mol]": [[803, 79], [885, 502], [897, 647], [982, 236], [1070, 540]], "atoms_Å": "B 0.000 0.000 0.000; Cl -0.377 0.633 -1.645; Cl 0.825 -1.604 0.009; C -2.854 -1.489 0.214; C -2.036 -1.005 1.377; O -1.180 0.078 0.950; H -3.516 -2.287 0.556; H -2.218 -1.891 -0.575; H -3.462 -0.685 -0.200; H -1.399 -1.785 1.794; H -2.652 -0.585 2.170; B -0.487 1.090 1.842; Cl -0.109 0.454 3.486; Cl -1.312 2.693 1.835; C 2.370 2.577 1.624; C 1.547 2.096 0.463; O 0.692 1.012 0.891; H 3.029 3.376 1.283; H 1.737 2.974 2.418; H 2.981 1.772 2.032; H 0.908 2.877 0.051; H 2.159 1.678 -0.334"}}, {"species": "BCl2(OEt)", "name": "dichloro(ethoxy)borane", "formula": "C2H5BCl2O", "spin": "singlet", "starts_relaxed": {"by the learned potential": 32, "by DFT, until clearly higher": 2}, "in_PBE0-D3(BJ)": {"bonds_to_the_centre": [{"ligand": "Cl", "count": 1, "distances_Å": {"B–Cl": 1.765}, "bond_order": 1.12, "relaxed_force_constant_N_per_m": 322, "ligand's_intrinsic_charge_e": -0.12}, {"ligand": "Cl", "count": 1, "distances_Å": {"B–Cl": 1.753}, "bond_order": 1.15, "relaxed_force_constant_N_per_m": 348, "ligand's_intrinsic_charge_e": -0.1}, {"ligand": "OEt", "count": 1, "distances_Å": {"B–O": 1.33}, "bond_order": 1.21, "relaxed_force_constant_N_per_m": 694, "ligand's_intrinsic_charge_e": -0.13}], "angles_degrees": {"Cl–B–Cl": [119], "Cl–B–O": [118, 123]}, "centre's_charge_e": {"intrinsic": 0.34, "Bader": 2.18}, "dipole_moment_D": 2.62, "highest_filled_level_eV": -8.87, "orbital_gap_eV": 8.53, "zero_point_energy_kJ_per_mol": 205.6, "entropy_at_298_K_J_per_mol_K": 361, "strongest_harmonic_infrared_bands_[cm⁻¹,km/mol]": [[970, 385], [1312, 72], [1366, 267], [1406, 82], [1448, 176]], "atoms_Å": "B 0.000 0.000 0.000; Cl -0.828 0.415 -1.502; Cl 1.701 0.392 0.158; C -2.120 -2.409 0.507; C -1.978 -1.002 1.029; O -0.609 -0.596 1.022; H -1.508 -3.100 1.088; H -1.816 -2.468 -0.539; H -3.161 -2.728 0.577; H -2.297 -0.934 2.069; H -2.570 -0.301 0.438"}}], "notes_on_the_results": {"remarks": ["The dimer is bridged by 2 OEt."]}, "run_times": ["search over shapes, conformers and spins, with the learned potential OrbMol-v2, 2 runs (11 to 22 atoms): 68 to 217 s each on 4 vCPUs (AMD EPYC).", "PBE0-D3(BJ) relaxations and vibrations, in the DFT code (22 atoms): 460 s on 8 vCPUs (AMD EPYC).", "single points in four functionals, with PBE0's charges and bond orders, in the DFT code (22 atoms): 203 s on 8 vCPUs (AMD EPYC).", "PBE0-D3(BJ) relaxations and vibrations, in the DFT code (11 atoms): 144 s on 4 vCPUs (AMD EPYC).", "single points in four functionals, with PBE0's charges and bond orders, in the DFT code (11 atoms): 73 s on 4 vCPUs (AMD EPYC).", "CCSD(T) in a triple-zeta basis, and MP2 in a quadruple-zeta one, in the DFT code (22 atoms): 33 s on one H200.", "CCSD(T) in a triple-zeta basis, and MP2 in a quadruple-zeta one, in the DFT code (11 atoms): 38 s on 16 vCPUs (AMD EPYC)."]}